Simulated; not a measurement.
{"material": "amorphous SiO₂/largely crystalline HfO₂ with an oxide layer of 75% La and 25% Sm", "family": "dipole layers between amorphous silica and largely crystalline hafnia", "design": {"dopant": "La", "codopant": "Sm", "share": 25}, "added_cations_1e14_per_cm2": {"La": 5.44, "Sm": 1.81}, "method": "Learned potentials made this structure. NEP89 quenched the two films, and PET-MAD relaxed them, and then, with every mass set to 25 u, melted the middle of the stack at 5000 K, held it at 3200 K for 4.5 ps, cooled it to 1400 K in 9 ps and then to 100 K, and relaxed it. r²SCAN in our DFT code at 500 eV (PAW, Γ point, dipole correction) then relaxed it for up to 12 steps, towards 0.12 eV/Å. Atoms tagged 0 stayed where the potentials put them, and those tagged 2 moved as one body. The undoped stacks' and crystalline oxides' values were calculated beforehand in our DFT code, with the same PAW files. A threshold shift is the vacuum step of a blank, which is the same stack with a layer of HfO₂, less this stack's. The learned potential is poor for open 4f shells, so it melted Y in place of Sm, and only the DFT relaxation tells the two apart. There Sm is trivalent, with its 4f electrons held in the core, so their levels are left out of the gap.", "check_against_measurements": "This method missed its check: for six elements, differences between mean shifts were 0.32 V off, where 0.25 was allowed and predicting no change gives 0.44. That supports a large change's direction, and not its size. The other quantities are unchecked. No measured shift was compared for Sm.", "limits": "There is no silicon channel, gate metal or fixed charge, and the layer was put at the interface by hand. The potentials have no explicit long-range electrostatics. PET-MAD's energies favour large dipoles more than r²SCAN's do, so it probably exaggerates differences between layers. The slab's free faces can set its gap. The melt's height is fixed by an assumed volume for each oxide, which the added thickness mostly repeats.", "note": "This is one small glass. Its step scatters from glass to glass by 0.6 to 1.2 V, depending on the layer, so only the mean of many is a prediction. A state's shares are as our DFT code divides it among the atoms, and another division would give other shares.", "caution": "Some of these results are doubtful; see the notes after them.", "zero_of_the_shifts": "The blank only adds HfO₂ to HfO₂, which should shift nothing, yet its vacuum step lies 0.26 ± 0.05 V from that of the stack with no layer, for an unknown cause. So the zero of these shifts is unsure by about that much, and those from the blank were mostly more negative than the measured ones.", "threshold_shift_of_all_cells_V": {"mean": -0.629, "standard_error": 0.072, "cells": 127, "mean_from_the_stack_with_no_layer": -0.373}, "r2SCAN": {"vacuum_step_hafnia_less_silica_eV": -0.877, "slab_gap_eV": 4.417, "highest_filled_state_shares": {"O": 0.95, "Si": 0.0, "Hf": 0.04, "La": 0.0, "Sm": 0.0}, "lowest_empty_state_shares": {"O": 0.4, "Si": 0.0, "Hf": 0.58, "La": 0.01, "Sm": 0.0}, "threshold_shift_V": -0.073, "largest_force_left_eV_per_angstrom": 0.06, "dopants": {"La": {"effective_coordination_number": 5.7, "oxygen_bond_angstrom": 2.435, "share_of_its_oxygens_on_Si": 0.52, "share_of_its_oxygens_on_Hf": 0.52}, "Sm": {"effective_coordination_number": 6.51, "oxygen_bond_angstrom": 2.38, "share_of_its_oxygens_on_Si": 0.18, "share_of_its_oxygens_on_Hf": 0.82}}, "Si_O_Si_bridges": 42, "oxygens_on_one_Si": 12, "O_O_bonds": 0}, "structure_from_the_learned_potentials": {"cell_angstrom": [10.5, 10.5, 29.0], "elements": "O O O O Si O O Si O O O Si O O Si O O Si O O O O O O O O O O Si O Si O Si O O Si O Si O O O O Si O Si O O Si O O Si Si Si O O Si O O O O O Si Si O Si Si O Si Si Si O O O O O O O O O O Hf Hf Hf Hf Hf O Hf O O Hf Hf O O O O O O O O Hf O O O Hf Hf O Hf O O Hf Hf O Hf O O Hf O O O O O O Hf O O Hf Hf Hf O O Hf Hf Hf O Hf O O O O O O O O O O La O Sm O O Sm La La La O O La O La O O O O O", "tags": "01000010101100001000110010110110011101110110101010101000111111100011011021212121222121112212122222112212122111122221211112211211211122221111122111111111111111111111", "positions_angstrom": [[1.927, 1.31, 7.423], [8.204, 9.315, 12.243], [3.949, 4.829, 5.651], [0.362, 1.265, 5.302], [1.901, 1.433, 5.79], [4.692, 8.739, 5.167], [6.56, 4.928, 10.013], [2.369, 4.428, 5.781], [9.386, 1.038, 11.181], [0.579, 6.617, 7.225], [0.689, 5.848, 11.966], [4.825, 5.957, 12.327], [9.398, 4.539, 7.002], [5.057, 4.369, 7.852], [8.849, 8.543, 5.847], [2.846, 0.21, 5.275], [0.847, 9.206, 11.867], [0.757, 1.27, 8.539], [10.086, 7.746, 5.126], [2.122, 8.178, 5.646], [9.592, 9.772, 16.128], [8.747, 5.907, 11.33], [7.41, 8.107, 5.214], [7.438, 3.297, 8.228], [3.807, 6.401, 11.145], [5.612, 6.641, 6.461], [4.83, 7.992, 9.376], [2.3, 8.188, 9.942], [5.364, 5.053, 6.421], [9.948, 3.639, 11.491], [4.77, 2.716, 12.904], [6.166, 9.104, 7.285], [8.04, 3.655, 6.751], [6.185, 2.503, 13.577], [10.494, 5.157, 9.345], [8.739, 8.354, 9.017], [9.86, 1.13, 7.734], [8.294, 0.115, 16.546], [4.478, 1.548, 11.692], [0.645, 2.431, 9.627], [2.357, 2.89, 5.228], [8.252, 9.8, 9.554], [7.291, 6.195, 10.652], [6.804, 4.389, 5.94], [0.03, 2.161, 11.13], [1.598, 4.3, 7.237], [4.127, 9.01, 11.776], [5.981, 8.136, 5.978], [6.816, 0.746, 11.141], [1.528, 5.65, 5.027], [5.45, 1.162, 10.418], [9.491, 1.085, 6.147], [6.104, 3.814, 8.95], [8.904, 10.156, 5.696], [3.611, 9.394, 7.473], [0.962, 7.053, 5.708], [6.325, 6.574, 11.906], [10.165, 8.096, 9.769], [7.625, 7.279, 9.516], [0.984, 10.406, 9.431], [5.443, 2.588, 9.69], [8.207, 10.425, 11.071], [3.755, 7.95, 10.622], [8.875, 8.168, 7.421], [4.966, 9.235, 8.364], [0.256, 5.11, 7.74], [4.502, 6.779, 13.66], [10.169, 5.16, 10.938], [3.306, 9.262, 5.874], [0.945, 9.002, 10.261], [5.042, 0.073, 9.307], [8.444, 2.309, 5.927], [2.484, 6.593, 23.911], [2.476, 4.593, 15.762], [2.48, 1.344, 23.914], [5.786, 7.856, 16.309], [5.982, 9.033, 23.97], [9.362, 5.676, 20.198], [4.229, 1.384, 21.96], [8.831, 4.923, 16.02], [9.483, 5.222, 22.44], [4.233, 2.637, 23.544], [0.734, 7.886, 23.542], [3.232, 10.132, 16.242], [7.731, 7.886, 23.541], [0.329, 3.239, 14.86], [0.828, 9.745, 19.674], [1.154, 10.276, 17.851], [7.732, 1.386, 21.959], [0.733, 2.636, 23.542], [0.738, 6.423, 19.739], [2.483, 9.034, 23.973], [8.035, 7.544, 14.548], [0.734, 4.107, 22.154], [0.728, 1.385, 21.958], [2.483, 3.785, 23.971], [9.481, 6.59, 23.912], [7.73, 6.636, 21.957], [4.075, 5.471, 18.259], [6.232, 9.032, 17.809], [5.981, 6.593, 23.912], [9.483, 3.782, 23.965], [2.558, 0.112, 20.335], [2.485, 10.472, 22.445], [7.786, 1.031, 19.861], [5.982, 1.344, 23.914], [5.982, 5.222, 22.441], [6.042, 0.15, 20.295], [7.892, 7.682, 17.929], [7.566, 6.508, 19.594], [4.221, 0.899, 19.717], [7.732, 9.359, 22.154], [5.982, 10.473, 22.444], [9.483, 9.03, 23.965], [5.983, 3.784, 23.968], [5.654, 4.05, 18.73], [4.23, 6.634, 21.955], [5.904, 5.395, 20.332], [5.7, 7.829, 19.368], [3.947, 2.762, 19.19], [0.942, 3.314, 17.534], [4.232, 4.107, 22.154], [4.232, 7.884, 23.542], [8.718, 1.668, 16.422], [0.431, 6.662, 15.111], [7.733, 2.637, 23.542], [7.547, 6.478, 16.175], [0.316, 4.837, 16.212], [4.232, 9.357, 22.155], [2.803, 1.606, 16.64], [2.959, 3.38, 17.354], [3.943, 6.753, 19.85], [9.484, 10.472, 22.442], [0.736, 9.358, 22.155], [2.483, 5.222, 22.442], [7.732, 4.109, 22.153], [2.758, 8.234, 16.63], [7.814, 10.404, 18.159], [0.771, 6.098, 17.772], [10.328, 8.144, 19.15], [6.185, 5.351, 15.383], [9.483, 1.34, 23.914], [0.732, 6.633, 21.957], [2.437, 5.401, 20.347], [6.9, 10.168, 15.882], [4.002, 6.354, 15.897], [4.563, 10.299, 18.004], [0.565, 8.202, 16.807], [7.129, 5.27, 18.084], [1.222, 1.9, 12.161], [0.496, 1.399, 16.221], [7.01, 3.205, 15.556], [2.664, 0.09, 12.905], [6.168, 8.841, 13.812], [1.6, 10.322, 15.03], [7.026, 2.655, 19.192], [1.749, 3.955, 13.32], [9.601, 0.199, 20.287], [9.898, 7.655, 13.151], [4.304, 9.983, 14.621], [4.618, 4.325, 12.427], [2.329, 7.94, 19.737], [3.441, 2.432, 13.76], [5.086, 3.385, 16.917]]}, "structure_after_r2SCAN": {"cell_angstrom": [10.5, 10.5, 29.0], "elements": "O O O O Si O O Si O O O Si O O Si O O Si O O O O O O O O O O Si O Si O Si O O Si O Si O O O O Si O Si O O Si O O Si Si Si O O Si O O O O O Si Si O Si Si O Si Si Si O O O O O O O O O O Hf Hf Hf Hf Hf O Hf O O Hf Hf O O O O O O O O Hf O O O Hf Hf O Hf O O Hf Hf O Hf O O Hf O O O O O O Hf O O Hf Hf Hf O O Hf Hf Hf O Hf O O O O O O O O O O La O Sm O O Sm La La La O O La O La O O O O O", "tags": "01000010101100001000110010110110011101110110101010101000111111100011011021212121222121112212122222112212122111122221211112211211211122221111122111111111111111111111", "positions_angstrom": [[1.927, 1.31, 7.423], [8.179, 9.301, 12.186], [3.949, 4.829, 5.651], [0.362, 1.265, 5.302], [1.901, 1.433, 5.79], [4.692, 8.739, 5.167], [6.556, 4.922, 10.003], [2.369, 4.428, 5.781], [9.37, 1.034, 11.159], [0.579, 6.617, 7.225], [0.682, 5.838, 11.91], [4.769, 5.916, 12.256], [9.398, 4.539, 7.002], [5.057, 4.369, 7.852], [8.849, 8.543, 5.847], [2.846, 0.21, 5.275], [0.857, 9.191, 11.821], [0.757, 1.27, 8.539], [10.086, 7.746, 5.126], [2.122, 8.178, 5.646], [9.494, 9.856, 16.049], [8.722, 5.898, 11.316], [7.41, 8.107, 5.214], [7.438, 3.297, 8.228], [3.791, 6.352, 11.04], [5.612, 6.641, 6.461], [4.834, 7.973, 9.343], [2.289, 8.163, 9.877], [5.364, 5.053, 6.421], [9.901, 3.629, 11.464], [4.735, 2.694, 12.839], [6.166, 9.104, 7.285], [8.04, 3.655, 6.751], [6.167, 2.488, 13.468], [10.473, 5.148, 9.332], [8.721, 8.358, 9.013], [9.86, 1.13, 7.734], [8.178, 0.168, 16.467], [4.433, 1.52, 11.641], [0.653, 2.424, 9.631], [2.357, 2.89, 5.228], [8.237, 9.814, 9.516], [7.268, 6.196, 10.644], [6.804, 4.389, 5.94], [0.011, 2.158, 11.126], [1.598, 4.3, 7.237], [4.108, 8.962, 11.727], [5.981, 8.136, 5.978], [6.802, 0.756, 11.114], [1.528, 5.65, 5.027], [5.436, 1.16, 10.394], [9.491, 1.085, 6.147], [6.102, 3.81, 8.946], [8.904, 10.156, 5.696], [3.611, 9.394, 7.473], [0.962, 7.053, 5.708], [6.28, 6.558, 11.891], [10.148, 8.092, 9.754], [7.605, 7.286, 9.514], [0.986, 10.391, 9.402], [5.428, 2.584, 9.669], [8.187, 10.429, 11.037], [3.736, 7.913, 10.566], [8.875, 8.168, 7.421], [4.966, 9.235, 8.364], [0.256, 5.11, 7.74], [4.364, 6.708, 13.577], [10.137, 5.146, 10.919], [3.306, 9.262, 5.874], [0.944, 8.984, 10.218], [5.03, 0.07, 9.289], [8.444, 2.309, 5.927], [2.405, 6.662, 23.83], [2.42, 4.571, 15.669], [2.401, 1.413, 23.833], [5.742, 7.855, 16.25], [5.903, 9.102, 23.889], [9.282, 5.703, 20.139], [4.15, 1.452, 21.879], [8.767, 4.948, 15.98], [9.404, 5.291, 22.359], [4.153, 2.706, 23.463], [0.654, 7.954, 23.461], [3.208, 10.096, 16.182], [7.652, 7.955, 23.46], [0.232, 3.299, 14.732], [0.758, 9.782, 19.61], [1.115, 10.286, 17.792], [7.652, 1.455, 21.878], [0.653, 2.704, 23.462], [0.651, 6.45, 19.668], [2.404, 9.103, 23.892], [8.039, 7.561, 14.51], [0.655, 4.176, 22.073], [0.649, 1.454, 21.877], [2.404, 3.854, 23.89], [9.402, 6.659, 23.831], [7.65, 6.705, 21.876], [3.999, 5.519, 18.199], [6.182, 9.042, 17.743], [5.901, 6.661, 23.831], [9.403, 3.85, 23.884], [2.489, 0.165, 20.258], [2.406, 10.541, 22.364], [7.71, 1.092, 19.782], [5.903, 1.412, 23.833], [5.903, 5.291, 22.36], [5.974, 0.204, 20.224], [7.856, 7.72, 17.873], [7.484, 6.537, 19.516], [4.156, 0.922, 19.634], [7.653, 9.428, 22.073], [5.903, 10.541, 22.363], [9.404, 9.099, 23.884], [5.904, 3.853, 23.888], [5.562, 4.093, 18.65], [4.151, 6.702, 21.874], [5.827, 5.422, 20.256], [5.654, 7.858, 19.319], [3.881, 2.773, 19.083], [0.884, 3.303, 17.429], [4.153, 4.176, 22.073], [4.153, 7.953, 23.461], [8.58, 1.725, 16.339], [0.437, 6.6, 14.98], [7.654, 2.706, 23.461], [7.495, 6.505, 16.118], [0.248, 4.838, 16.132], [4.153, 9.426, 22.074], [2.773, 1.577, 16.535], [2.899, 3.343, 17.25], [3.86, 6.807, 19.768], [9.405, 10.541, 22.361], [0.657, 9.427, 22.074], [2.404, 5.291, 22.36], [7.653, 4.177, 22.072], [2.752, 8.21, 16.603], [7.714, 10.456, 18.079], [0.66, 6.081, 17.715], [10.259, 8.173, 19.102], [6.16, 5.407, 15.247], [9.404, 1.409, 23.834], [0.652, 6.702, 21.876], [2.365, 5.457, 20.274], [6.814, 10.166, 15.794], [3.963, 6.324, 15.843], [4.508, 10.297, 17.944], [0.488, 8.22, 16.726], [7.029, 5.319, 17.996], [1.191, 1.895, 12.165], [0.411, 1.386, 16.074], [6.948, 3.257, 15.448], [2.645, 0.058, 12.861], [6.134, 8.798, 13.74], [1.567, 10.197, 14.964], [6.936, 2.699, 19.098], [1.752, 3.996, 13.278], [9.517, 0.239, 20.206], [9.909, 7.644, 13.096], [4.266, 9.95, 14.553], [4.577, 4.285, 12.327], [2.251, 7.989, 19.658], [3.423, 2.419, 13.719], [5.013, 3.476, 16.813]]}, "notes_on_the_results": {"known_limit": "Where our DFT code holds a lanthanide's 4f shell in the core, it uses pslibrary's PAW files with an added f projector. That projector was set by agreement with VASP, so a repeat in VASP isn't wholly independent. "}, "run_times": ["melt and quench of 2 cells with the learned potential PET-MAD, 64 runs (164 atoms): 2,258 to 6,462 s each on 4 vCPUs (AMD EPYC, Intel Xeon).", "r²SCAN relaxation in our DFT code, 128 runs (164 atoms): 135 to 974 s each on 16 vCPUs (AMD EPYC, Intel Xeon).", "HSE06 single point in our DFT code, 4 runs (164 atoms): 419 to 680 s each on 16 vCPUs (AMD EPYC, Intel Xeon)."]}